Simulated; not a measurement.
{"formula": "La5Pt2O12", "space_group": "C2/m", "property": "dielectric response", "method": {"name": "PBEsol+U (U = 2.5 eV on Pt) perturbation theory, at 0 K", "program": "dft", "known_error": "In our tests of PBEsol on magnetic insulators, nearly all with a U, the electronic permittivity was typically 17% above the measured one (17 crystals, whose mean errors ran from 5 to 40%), and the static one typically 15% off, mostly too high, and at worst by about 43% (19, many measured at room temperature), but no tested crystal had a moment on a 4d or 5d metal."}, "notes": ["HSE06, or a U, can also open a gap in a crystal that is really a metal, and an insulator's response then doesn't apply to it.", "The remaining notes are on the crystal's structure and ground state.", "Without a U, r²SCAN can turn an insulating oxide or halide with moments into a metal.", "r²SCAN can give a metal moments that are too large, or that the real one lacks, and can choose the wrong order."], "caution": "Some of these results are doubtful; see the notes after them.", "values": {"static_permittivity": null, "electronic_permittivity": null, "ionic_permittivity": null, "refractive_index": null, "principal_refractive_indices": null, "birefringence": null, "reflectance_below_the_gap": null, "electronic_polarisability_Å3_per_formula_unit": null, "static_permittivity_tensor": null, "electronic_permittivity_tensor": null, "born_charges_e": null, "infrared_active_frequencies_cm-1": null, "permittivity_that_each_adds": null, "other_optical_frequencies_cm-1": null, "highest_polar_longitudinal_frequency_cm-1": null}, "structure": {"cell": {"a": 13.006, "b": 6.159, "c": 7.675, "beta": 107.09}, "sites": [["La", "2a", 0, 0, 0], ["La", "4i", 0.3049, 0, 0.1425], ["La", "4i", 0.3043, 0, 0.6627], ["Pt", "4h", 0, 0.2467, 0.5], ["O", "4i", 0.0001, 0, 0.3329], ["O", "4i", 0.4992, 0, 0.6687], ["O", "8j", 0.153, 0.2472, 0.0763], ["O", "8j", 0.1606, 0.2602, 0.5805]], "relaxed_in": "r²SCAN", "starting_structure": "a calculated one from the Alexandria database"}, "ground_state": {"method": "r²SCAN", "program": "dft", "energy_above_hull_meV_per_atom": 0, "magnetic_order": "ferromagnetic", "kind_of_order_is_decided_in_this_method": false}, "notes_on_the_results": {"notes": ["No permittivity is given. In r²SCAN the gap is under 0.3 eV, so the crystal was relaxed again in PBEsol+U, with a U of 2.5 eV on Pt. These results are for that crystal, and the structure that is given is the one from which it began. The new cell is 2.2% smaller. In PBEsol+U the crystal has no gap, so it screens a steady field completely.", "The crystal has no gap in r²SCAN, and a separate run found one of 0.51 eV in HSE06. That gap is without spin–orbit coupling, which could narrow or close it.", "The remaining notes are on the crystal's structure and ground state.", "The magnetic order is undecided, since the lowest states are too close to rank with confidence."]}, "run_times": {"this_property": ["PBEsol+U single point (19 atoms, 36 k-points, spin-polarised): 18 s on 4 vCPUs (AMD EPYC).", "PBEsol+U single point (19 atoms, 300 k-points, spin-polarised): 31 s on 16 vCPUs (AMD EPYC).", "PBEsol+U relaxation (19 atoms, 144 k-points, spin-polarised, 7 steps): 39 s on 16 vCPUs (AMD EPYC).", "PBEsol+U single point with band energies, 2 runs (19 atoms, 300 k-points, spin-polarised): 38 s (bands at 46 k-points) and 53 s (bands at 238 k-points) on 16 vCPUs (AMD EPYC).", "Together these used 44 vCPU-minutes."]}}